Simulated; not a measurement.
{"step": "TiCpCl3* + H* → TiCl3* + CpH*", "covered_by": "H*, 24 in the cell, or 17.1 a nm²", "abbreviations": {"CpH": "cyclopentadiene, C5H6", "Cp": "cyclopentadienyl, C5H5"}, "face": "Al₃Ti(110)", "about": "Part of a network of reactions for the thermal atomic layer deposition of Al3Ti on itself. The slab was cut from the crystal at rev-vdW-DF2's lattice (a = 3.833, c = 8.610 Å), and is 8.1 Å thick, with its lowest 57% of atoms held and Al outermost. In rev-vdW-DF2 it had the lowest surface energy of 23 endings of 9 low-index faces that aren't polar, each in its smallest cell, at chemical potentials midway between those of the film's equilibria with its two neighbouring solids. In rev-vdW-DF2's tests of this slab with Cl, CO and an adatom, a finer k-mesh than the energies' moved an energy of adsorption by up to 0.03 eV (1.9%), a wider cell (where the site was the same) by 0.007 eV (0.5%), and more held layers by 0.07 eV (4.5%), where the percentages are of those energies' mean size.", "method": "Plane-wave PAW DFT in our DFT code. rev-vdW-DF2 made the structures and vibrations, from starts that learned potentials proposed, and r²SCAN+rVV10, optB88-vdW and RPBE are single points on those structures. optB88-vdW is close kin to rev-vdW-DF2, so their agreement shows little. RPBE has no dispersion, so it binds large fragments too weakly, to the slab and to each other. A star marks what is adsorbed. Energies are electronic, with no zero-point energy unless they say so. PET-MAD ran with D3 dispersion. The slab is Al66Ti18, with its lowest 48 atoms held, in a cell of 1.40 nm² by 27.5 Å, with a dipole correction. Its k-mesh is 2×2 shifted for structures and 3×3 shifted for energies, which are extrapolated from a Gaussian smearing of 0.2 eV. Each energy had a search for lower electronic states. rev-vdW-DF2's also tested for a magnet, and the other methods have spin only where it found one. In a bond or a structure the slab's atoms are marked (s) and the layer's (l), and z is from the slab's highest atom under the layer alone. Atoms count as bonded within 1.22 times the sum of their covalent radii plus 0.1 Å, and hollows of different stacking aren't told apart. Wavenumbers are with the slab held still, so by the reduced mass the stretch of a bond to one of its atoms is too low, by up to about half where that atom is much the lighter. The layer is held still too, so the stretch of a heavy atom's bond to one of its light atoms can be several times too low. The layer's copies are spectators, and whatever the equation names is added to them. Every structure has that same count, which stay whole on the slab but are arranged anew, and its energy is taken against the layer alone, as its own search arranged it, which needn't be the lowest way. What is added can squeeze the spectators into the rest of a small cell, which can cost more than on a wide face at this coverage. Only a metal atom that is added, bare or in a complex, may bond to spectators, and not if one of its ligands is their like. Any other bond to one counts as another species, and so as another step. Whether such a layer would form, or last at a process's temperature, isn't tested here. Each reactant and product is at its lowest found, in a cell of its own with the whole layer. But TiCpCl3* was sought by landing the free molecule, so a lower form may lie behind a barrier. A path may pass through such a form, and the values still count from the given one.", "the_layer_alone_in_rev-vdW-DF2": {"copies_by_their_bonds": {"H to 2 Al": 11, "H to 1 Al and 1 Ti": 8, "H to 2 Al and 1 Ti": 5}}, "search": "The learned potential PET-MAD began 64 scans, and refined the lowest. DFT tried 3 of its lowest paths, and a lower one may exist. Moves between sites, of the spectators too, are taken to be faster than the step.", "known_errors": ["Against 15 barriers of small molecules on Ru, Rh, Ir and NiAl, derived from measurements (three are those of functionals that match molecular beams, one of them RPBE), the mean absolute error was 0.41 eV (46% of the mean size) in rev-vdW-DF2, 0.50 (55%) in r²SCAN+rVV10, 0.35 (39%) in optB88-vdW and 0.16 (18%) in RPBE. On average rev-vdW-DF2 put the 7 from the gas 0.56 eV (77%) too low, the 5 splittings on the surface 0.29 eV (31%) too low and the 3 recombinations 0.28 eV (22%) too high. In rev-vdW-DF2, 29 differences between them of over 0.2 eV (0.87 on average) were 58% off, and 86% had the right sign. So rev-vdW-DF2 missed our pass mark (0.2 eV and 25%, with differences under 50% off and 85% right in sign). RPBE met it. Trends between faces are barely tested. No measured case had a halogen, a precursor or a large ligand, or was on Mo or a silicide.", "In all 26 whole reactions that were checked against tabulated enthalpies (of metal halides, carbonyls and RuO₄), all four methods put the way from the gaseous precursor to the film too far uphill, by a mean 1.6 to 1.9 eV a molecule (47% to 57% of the mean size). Their spread doesn't show this error, and how it's shared among the steps is unknown.", "That check is of clean faces. Among spectators only two values were checked, water's binding among O on Ru and CO's barrier to burning among O on Rh (with 0.44 of a layer, against the measured 0.5), and the mean absolute error was 0.18 eV (20% of the mean size) in rev-vdW-DF2, 0.33 (37%) in r²SCAN+rVV10, 0.18 (21%) in optB88-vdW and 0.27 (30%) in RPBE. These are too few for a pass.", "A lower arrangement may exist. A fragment that is no step's reactant has seldom had such a start.", "Of 161 random states and tops on covered faces, a search twice as long from another seed found one lower by over 0.1 eV for 29 (18%), by 1.12 eV at most, and only a higher one for 25. It found one for 1 of the 2 that had none.", "In 14 random cases with no spin in the narrower cells, VASP's r²SCAN+rVV10 gave the saddles' heights over their two ends within 0.008 eV of this program's on average (1.0% of their mean size), and 0.04 eV at worst."], "outcome": "On the lowest proposed path DFT couldn't converge this step's saddle, so the barrier is only an estimate, which may be too high or too low. The top is no stationary point: DFT relaxed it with its reacting coordinates held where PET-MAD's path was highest, and with springs on any other bond within the adsorbate that was about to part. Its distances from the slab were held too, as a first relaxation slid away from that point or was otherwise unsound. ", "top_above_the_reactants_eV": {"clean": {"rev-vdW-DF2": 0.94, "r²SCAN+rVV10": 1.17, "optB88-vdW": 1.0, "RPBE": 1.26}}, "in_rev-vdW-DF2": {"apart": {"TiCpCl3*": "Cl to 1 Al (×3); Ti to a spectator's H", "H*": "H to 2 Al"}, "at_the_top": {"bonds_to_the_slab_Å": {"C4–Al(s)": [2.44], "Cl13–Al(s)": [2.6], "H15–Ti(s)": [1.8], "H15–Al(s)": [1.83]}, "own_bonds_Å": {"Ti1–C2": 2.39, "Ti1–C4": 2.31, "C2–C4": 1.46, "C4–C6": 1.44, "C6–C8": 1.41, "C2–C10": 1.42, "C8–C10": 1.4, "Ti1–Cl12": 2.2, "Ti1–Cl13": 2.34, "Ti1–Cl14": 2.25}, "bader_charge_e": -1.39, "bader_charges_e": {"Ti1": 1.75, "C2": -0.22, "C4": -0.43, "C6": -0.13, "C8": -0.03, "C10": -0.04, "Cl12": -0.54, "Cl13": -0.69, "Cl14": -0.59}, "work_function_eV": {"the_layer_alone": 4.11, "with_it": 4.57}, "moment_of_the_cell_μB": 0.65, "wavenumbers_cm-1": "74i 11 30 38 55 71 81 102 105 122 129 138 152 212 289 320 383 446 518 530 581 700 724 742 809 814 838 893 953 970 993 1057 1063 1105 1224 1299 1306 1414 1429 1490 2995 3121 3131 3141 3164", "to_the_nearest_spectators_Å": ["H7–H(l) 1.88", "H15–H(l) 2.12", "H3–H(l) 2.50"], "structure_Å": "Ti1 0.00 0.00 3.38; C2 1.81 -1.29 2.49; H3 2.45 -0.55 2.02; C4 0.52 -1.78 2.00; H5 -0.14 -1.27 1.30; C6 0.15 -2.87 2.85; H7 -0.82 -3.35 2.91; C8 1.24 -3.15 3.71; H9 1.26 -3.94 4.46; C10 2.22 -2.18 3.52; H11 3.16 -2.10 4.06; Cl12 -0.14 -0.31 5.55; Cl13 -2.20 -0.05 2.59; Cl14 0.54 2.18 3.20; H15 1.50 -0.65 0.07; Al(s) 0.23 -3.35 0.15; Al(s) -2.27 0.51 0.04; Ti(s) 1.81 -1.46 -1.51; Al(s) 0.46 0.85 0.00; H(l) -1.34 -3.50 1.11; H(l) 3.12 -1.97 -0.26; H(l) 4.52 0.14 0.79"}}, "notes": ["The two faces' tops are bound in unlike ways, so their difference includes a change of path."], "doubts": ["Some of these results are doubtful; see the notes after them."], "notes_on_the_results": {"doubts": ["TiCpCl3* on the clean face has a moment in r²SCAN+rVV10 that differs from rev-vdW-DF2's by over 2 μB, so that energy may include the slab's own magnetism."]}, "run_times": ["a search for a fragment's layers with the learned potential PET-MAD (117 atoms): 3,284 s on 16 vCPUs (AMD EPYC).", "anneals by molecular dynamics, and relaxations with a learned potential, and not DFT (108 atoms): 107 s on one shared H100.", "relaxations with a learned potential, and not DFT (108 atoms): 2 s on one shared H100.", "rev-vdW-DF2 relaxation of a slab in our DFT code, 5 runs (108 atoms): 65 to 202 s each on 16 vCPUs (AMD EPYC, Intel Xeon).", "rev-vdW-DF2 single point on a slab in our DFT code, with a search for lower electronic states, 3 runs (108 atoms): 59 to 300 s each on 16 vCPUs (AMD EPYC, Intel Xeon).", "a search for a fragment's poses with the learned potential PET-MAD (98 atoms): 446 s on 16 vCPUs (AMD EPYC).", "a search for a step's saddles with the learned potential PET-MAD, 2 runs (99 to 123 atoms): 3,751 to 6,998 s each on 16 vCPUs (AMD EPYC, Intel Xeon).", "a search for a fragment's poses among spectators with the learned potential PET-MAD (122 atoms): 615 s on 16 vCPUs (Intel Xeon).", "rev-vdW-DF2 search for a saddle and its ends in our DFT code, with the learned potential PET-MAD choosing the steps (123 atoms): 17,488 s on 16 vCPUs (Intel Xeon).", "r²SCAN+rVV10 single point on a slab in our DFT code, with a search for lower electronic states (108 atoms): 124 s on 16 vCPUs (AMD EPYC).", "optB88-vdW single point on a slab in our DFT code, with a search for lower electronic states (108 atoms): 44 s on 16 vCPUs (AMD EPYC).", "RPBE single point on a slab in our DFT code, with a search for lower electronic states (108 atoms): 29 s on 16 vCPUs (AMD EPYC).", "rev-vdW-DF2 relaxation of a held top in our DFT code, with the learned potential PET-MAD choosing the steps (123 atoms): 568 s on 16 vCPUs (Intel Xeon).", "rev-vdW-DF2 single point on a slab in our DFT code, with a search for lower electronic states (123 atoms): 229 s on 32 vCPUs (Intel Xeon).", "r²SCAN+rVV10 single point on a slab in our DFT code, with a search for lower electronic states (123 atoms): 582 s on 32 vCPUs (Intel Xeon).", "optB88-vdW single point on a slab in our DFT code, with a search for lower electronic states (123 atoms): 434 s on 32 vCPUs (Intel Xeon).", "RPBE single point on a slab in our DFT code, with a search for lower electronic states (123 atoms): 192 s on 32 vCPUs (Intel Xeon).", "rev-vdW-DF2 force constants of an adsorbate by finite differences in our DFT code, 3 runs (123 atoms): 1,080 to 1,976 s each on 16 vCPUs (Intel Xeon)."]}